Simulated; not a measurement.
{"formula": "Na4ZnMnO6", "space_group": "C2", "property": "relaxed structure and formation energy", "method": {"name": "r²SCAN+U (U = 1.7 eV on Mn)", "program": "dft", "known_error": "On oxides and halides with a U in our tests, it missed measured formation enthalpies by 0.03 eV per atom and volumes by 1% on average. Its competing phases and elements may have used any of our builds. Put on one zero, their energies agreed within 0.13 meV per atom in nine of ten, but about one magnetic run in fifty ended in another state."}, "notes": ["A learned potential took the relaxation's first steps, and DFT finished it. No distortion of lower symmetry was looked for, except any that an order of spins or orbitals brings, so the crystal may be unstable against one.", "The hull is built from a list of measured and predicted phases of these elements, in the same method. Most of those were relaxed by a learned potential and then loosely by DFT, which in a few left the potential's cell as it was.", "The energies of the metals with a U, and of O₂, F₂ and Cl₂, each have a shift that is fitted to measured formation enthalpies.", "A label such as Na1 counts that element's sites, in the structure's order.", "The formation energy is relative to bcc Na, hcp Zn, Mn's fitted energy and O₂'s fitted energy.", "Our list of phases has no other structure of this formula, so none was compared.", "In our tests on oxides, the gap in r²SCAN with a U missed measured ones by 0.5 eV on average, and was about as often too wide as too narrow.", "r²SCAN+U can choose the wrong magnetic order, or give one to a crystal that really has none."], "caution": "Some of these results are doubtful; see the notes after them.", "structure": {"cell": {"a": 5.335, "b": 9.202, "c": 5.595, "beta": 109.24}, "sites": [["Na", "2a", 0, 0, 0], ["Na", "2a", 0, 0.3155, 0], ["Na", "2a", 0, 0.665, 0], ["Na", "2b", 0, 0.1588, 0.5], ["Zn", "2b", 0, 0.8241, 0.5], ["Mn", "2b", 0, 0.4928, 0.5], ["O", "4c", 0.1956, 0.6496, 0.707], ["O", "4c", 0.2274, 0.4754, 0.2984], ["O", "4c", 0.2426, 0.3518, 0.7026]], "relaxed_in": "r²SCAN+U (U = 1.7 eV on Mn)", "before_relaxation": {"source": "a calculated one from the Open Quantum Materials Database", "space_group": "C2", "cell": {"a": 5.37, "b": 9.277, "c": 5.565, "beta": 109.2}, "sites": [["Na", "2a", 0, 0, 0], ["Na", "2a", 0, 0.3143, 0], ["Na", "2a", 0, 0.6669, 0], ["Na", "2b", 0, 0.1588, 0.5], ["Zn", "2b", 0, 0.8252, 0.5], ["Mn", "2b", 0, 0.4927, 0.5], ["O", "4c", 0.1986, 0.65, 0.7084], ["O", "4c", 0.2285, 0.4765, 0.2943], ["O", "4c", 0.2417, 0.3506, 0.7065]]}}, "values": {"formation_energy_eV_per_atom": -1.6, "energy_above_hull_meV_per_atom": 77, "band_gap_eV": 0.35, "gap_is_direct": false, "least_direct_gap_eV": 0.52, "density_g_per_cm3": 3.95, "volume_Å3_per_atom": 10.81, "magnetic_order": "ferromagnetic", "kind_of_order_is_decided_in_this_method": true, "net_moment_μB_per_formula_unit": 5.0, "dimensions_of_bonding": 3, "is_polar": true, "nearest_neighbours_Å": {"Mn–O": 1.92, "Zn–O": 2.05, "Na–O": 2.22}, "neighbours": {"Na1, Na2 and Na3": "6 O at 2.22 to 2.56 Å [NaO₆ octahedron, uneven bonds, angles 72 to 108°]", "Na4": "6 O (4 at 2.27 and 2 at 2.29 Å) [NaO₆ octahedron, angles 77 to 100°]", "Zn": "6 O (2 at 2.05 and 4 at 2.06 Å) [ZnO₆ octahedron, angles 75 to 96°]", "Mn": "6 O (4 at 1.92 and 2 at 1.93 Å) [MnO₆ octahedron, angles 82 to 95°]", "O1, O2 and O3": "1 Mn at 1.92 to 1.93 Å, 1 Zn at 2.05 to 2.06 Å and 4 Na at 2.22 to 2.56 Å"}, "shortest_distances_of_other_pairs_Å": {"Na–Na": 2.9, "Zn–Mn": 3.05, "Na–Zn": 3.07, "Na–Mn": 3.07}, "lowest_mixture_of_other_formulas": [{"formula": "Na2MnO3", "space_group": "C2/m", "share_of_atoms": 0.5, "formation_energy_eV_per_atom": -1.938, "structure_is_from": "the Materials Project"}, {"formula": "Na2O2", "space_group": "P-62m", "share_of_atoms": 0.333, "formation_energy_eV_per_atom": -1.27, "structure_is_from": "the Materials Project"}, {"formula": "ZnO", "space_group": "P6_3mc", "share_of_atoms": 0.167, "formation_energy_eV_per_atom": -1.71, "structure_is_from": "the Materials Project"}], "energy_above_that_mixture_meV_per_atom": 77}, "notes_on_the_results": {"notes": ["Through their 6 O, Na1 to Na3 each share edges with 8 Na, 2 Zn and 2 Mn, and corners with 2 Na (Na–O–Na 162 to 163°), 2 Zn and 2 Mn. Through its 6 O, Na4 shares edges with 6 Na, 3 Zn and 3 Mn, and corners with 6 Na (Na–O–Na 162 to 163°). Through its 6 O, Zn shares edges with 9 Na and 3 Mn, and corners with 6 Na. Through its 6 O, Mn shares edges with 9 Na and 3 Zn, and corners with 6 Na.", "Occupations of the d shells' natural orbitals, out of 1 for each spin, with U = 1.7 eV on Mn: Mn, majority 1.00, 0.99 × 2, 0.46 × 2 and minority 0.33 × 2, 0.14 × 2, 0.13.", "The electrons with a U may settle in several states, and this is the lowest that a search found in this cell.", "The band gap is indirect, from a point near k = (0, 0.49, 0) to the zone-boundary point k = (0, 1, 0.5). Both edges of the gap belong to the minority spin. The least direct gap within one spin lies at the zone-boundary point k = (0, 1, 0.5). Here k is in the reciprocal axes of the conventional cell."]}, "run_times": {"relaxation_and_ground_state": ["The learned potential PET-OMat, first guess at the structure, which DFT may not use (12 atoms): 10 s on 4 vCPUs (AMD EPYC).", "r²SCAN+U single point, 22 runs (12 atoms): from 12 s (100 k-points, light settings) to 79 s (84 k-points, spin-polarised) on 4 vCPUs (Intel Xeon), summing to 12 min.", "r²SCAN+U single point, 12 runs (spin-polarised): from 7 s (24 atoms, 48 k-points, light settings) to 86 s (48 atoms, 24 k-points, light settings) on 16 vCPUs, summing to 4.9 min.", "r²SCAN+U search for the lowest filling of the orbitals, 2 runs (12 atoms, 3×3×3 k-mesh, spin-polarised, light settings): 22 to 51 s each on 4 vCPUs (Intel Xeon).", "r²SCAN+U relaxation (12 atoms, 160 k-points, spin-polarised, 6 steps): 22 s on 16 vCPUs (Intel Xeon).", "r²SCAN+U single point with band energies, 3 runs (12 atoms, 288 k-points, spin-polarised): from 9 s (bands at 34 k-points) to 16 s (bands at 274 k-points) on 16 vCPUs, summing to 39 s.", "Together these used 2.5 vCPU-hours."]}}